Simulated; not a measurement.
{"defect": "a vacancy of N", "place": "3.3 Å into the amorphous Si₂N₂O from interface 1, Si(001) under Si₂N₂O", "stack": "Si₂N₂O on Si(001)", "series": ["the N vacancy in a stack of Si₂N₂O on Si(001), by its depth at interface 1, Si(001) under Si₂N₂O"], "model": "The clean cell has 244 atoms and is 11.5 × 11.5 Å in the plane. It repeats 18 Å of Si and 10 Å of amorphous Si₂N₂O, with no vacuum. In the plane the Si has r²SCAN's lattice constant (a = 5.444 Å). The film is one small, fully bonded network of about 2.9 g/cm³, which stands in for the glass. The channel's atoms with one, two and three bonds to O or N number 2, 6 and 1 at interface 1, and 2, 6 and 1 at interface 2. The cell is one of 48 networks that were annealed by switching bonds under a model of springs, with eight H atoms on chosen sorts of site. The learned potential PET-MAD relaxed the lowest, and r²SCAN chose among eight for a low energy, a clean gap, a small field in the channel and a usual density. The first choice broke bonds as it aged, and this is a later one. The cell was aged until 47 anneals and pushes with PET-MAD proposed nothing that r²SCAN put 0.01 eV lower. r²SCAN then relaxed its atoms and its period. A real interface has many local structures, and this is only one.", "method": "Plane-wave PAW DFT in our DFT code, with waves that fade out about a cutoff of 510 eV and end at 561, the one k-point (¼, ¼, ¼) and 0.01 eV of Gaussian smearing. The meta-GGA r²SCAN and the screened hybrid HSE06 each relaxed all the atoms, at a fixed lattice. The learned potential PET-MAD, which knows no charge, relaxed 72 starts near this site and proposed 28 forms. Rough neutral single points, and then the relaxed states' orbitals, suggested which charges could be stable with the Fermi level between about -1.6 and 2.7 eV on HSE06's scale below. No charge past ±4 was tried, nor past ±2 in a cell that differs from the clean one only by an O atom or an added H. r²SCAN relaxed the likeliest forms, and some that were built by rule, with the charge +3, +2, +1, 0, −1, −2 or −3. In each charge that it held, it also relaxed any new form among the lowest two that another learned potential found from those forms and 32 or more distortions. That search had two rounds, whose starts and forms are counted together, repeats included. The second had more and other distortions, and handed up to twice as many forms to r²SCAN. HSE06 relaxed the lowest of them and further starts, with the charge +1, 0 or −1. Each charge's lowest state was then solved again, in every functional, with a free spin and a search for lower electronic states. A charge counts only if it stays at the defect. Its periodic images are removed by this study's own solution of Komsa and Pasquarello's model, with a Gaussian charge and a fitted dipole between layers of calculated permittivity, lined up at the far atoms. As a check, HSE06 relaxed each state again in a cell of twice the area, without that search. A layer's band edges are calculated apart, in the same functional on a k-mesh, and lined up by the potential at its inner atoms. They are the bulk material's, and lack a thin layer's confinement, though a monolayer's are those of the lone sheet. A crystal's have r²SCAN's shift from spin–orbit coupling, which nothing else has, and a glass's lie in the tails of its bands. No energy has vibrations or temperature.", "known_errors": "Against 10 measured levels of dangling bonds at Si and SiC under SiO₂, HSE06 was 0.58 eV off on average (28% of the gap). That failed our check, as it did no better between like cases than predicting no change. On Si its +1/0 levels were on average 0.31 eV too low (28%), and its 0/−1 levels 0.13 eV too high (12%). On SiC those of a C adatom over a second-layer C, which may not be the measured centre, were 2.01 eV too high (62%). Against 46 measured levels of main-group defects in bulk crystals, placed in the middle of such stacks' channels, HSE06 gave a value for 43, and was 0.13 eV off on average (7% of the gap). That missed our marks, but beat predicting no change between like cases. Against 24 measured levels of transition metals placed likewise, HSE06 was 0.18 eV off on average (13% of the gap). That passed our check. Against 9 measured levels in insulators, which are less surely assigned, HSE06 gave a value for 7, and was 0.54 eV off on average (8% of the insulator's calculated gap), mostly too low. That missed our marks, but beat predicting no change between like cases. Against 36 measured valence offsets at insulators, HSE06 was 0.73 eV off on average (36% of their size), mostly too low. That missed our marks, but beat predicting no change between like cases. HSE06's isotropic hyperfine couplings were a median of 22% from 9 measured ones. That missed our marks, but beat predicting no change between like cases. A 4×4 k-mesh moved r²SCAN's formation energies of seven defects by up to 0.03 eV (about 1%) in a stack on Si that is 12 Å wide, and a Si vacancy's by 0.18 eV (about 5%) in one of 11 Å. The search for forms had one round unless the method says two, and it can miss a lower one, above all in a glass. After one round, a harder search put some charge over 0.1 eV lower in r²SCAN in 18 of 70 random defects, by 0.55 eV on average (19% of those formation energies) and up to 1.3. After two, a third round did so in 8 of 50 others, by 0.47 eV on average (23% of those formation energies) and up to 1.0. A state with fewer than two unpaired electrons had our DFT code's light search for lower electronic states, and its standard one lowered none of 180 such states. In 139 defects, VASP's r²SCAN levels on the same structures differed by 0.02 eV on average (0.8% of the first layer's HSE06 gap).", "notes": ["In charge +1 the atoms ended in different forms in HSE06 and r²SCAN, so part of their difference is one of structure.", "The defect may have further levels in its own layer's wider gap, since a charge whose orbital lies in the bands of Si can't be kept on it here."], "conventions": "Edges, levels and orbitals count from each functional's own valence edge of Si, where that layer comes nearest to the defect. A formation energy has the Fermi level there, and exchanges atoms with N₂ molecules. Atoms keep their numbers in the clean stack. The near atoms' places count from the defect's centre, with z across the layers. Each is at its periodic image nearest that, so a bond may cross the cell's edge. An IAO charge is an atom's charge in our DFT code's intrinsic atomic orbitals. A distortion includes any shift of whole layers against each other, which so small a cell can exaggerate.", "the_site_in_the_clean_stack_in_HSE06": {"atoms": [{"atom": "N121", "bonds_angstrom": ["Si 1.754", "Si 1.762", "Si 1.772"], "bond_angles_degrees": [111.8, 112.0, 135.6], "iao_charge": -1.1}], "distances_between_its_neighbours_angstrom": [2.92, 2.93, 3.26]}, "band_edges_eV": {"HSE06": {"Si": {"valence": 0.0, "conduction": 1.13}, "amorphous Si₂N₂O": {"valence": -1.61, "conduction": 3.39}}, "HISS": {"Si": {"valence": 0.0, "conduction": 1.41}, "amorphous Si₂N₂O": {"valence": -1.91, "conduction": 3.97}}, "TASK": {"Si": {"valence": 0.0, "conduction": 1.0}, "amorphous Si₂N₂O": {"valence": -1.5, "conduction": 3.8}}, "r²SCAN": {"Si": {"valence": 0.0, "conduction": 0.76}, "amorphous Si₂N₂O": {"valence": -1.25, "conduction": 2.82}}, "G₀W₀ from HSE06, in the bulk crystal, on HSE06's scale, with no like correction to the defect's levels": {"known_error": "G₀W₀'s edges aren't shown to be better than the hybrids'. It has no vertex terms or vibrations, its gap of Si is 1.41 eV, or 26% over the 1.12 measured at room temperature, and a start from r²SCAN made seven crystals' gaps 6 to 15% narrower.", "Si": {"valence": -0.55, "conduction": 0.86}}}, "lowest held charges as the Fermi level rises through the gap of Si": {"HSE06": ["+1", "0", "−1"], "HISS": ["+1", "0", "−1"], "TASK": ["+1", "0", "−1"], "r²SCAN": ["+1", "0"]}, "charge_transition_levels": [{"charges": "+1/0", "eV": {"HSE06": 0.55, "HISS": 0.75, "TASK": 0.01, "r²SCAN": 0.22}, "against Si": {"in the gap": ["HSE06", "HISS", "TASK", "r²SCAN"]}, "in_HSE06": {"both_charges_can_be_the_lowest": true, "mass_weighted_distortion_angstrom_root_u": 8.8, "note": "The two charges differ in their bonds, so the distortion and any relaxation energy include that rebonding, which may have a barrier.", "from the edges of Si, eV": {"over_valence": 0.55, "under_conduction": 0.58}, "from the edges of amorphous Si₂N₂O, eV": {"over_valence": 2.16, "under_conduction": 2.85}, "eV in a cell of twice the area": 0.46}}, {"charges": "0/−1", "eV": {"HSE06": 1.04, "HISS": 1.37, "TASK": 0.96, "r²SCAN": 0.82}, "against Si": {"in the gap": ["HSE06", "HISS", "TASK"], "over the conduction edge": ["r²SCAN"]}, "in_HSE06": {"both_charges_can_be_the_lowest": true, "mass_weighted_distortion_angstrom_root_u": 2.2, "from the edges of Si, eV": {"over_valence": 1.04, "under_conduction": 0.09}, "from the edges of amorphous Si₂N₂O, eV": {"over_valence": 2.65, "under_conduction": 2.36}, "at the fixed atoms of charge −1": {"vertical_level_eV": 0.16, "relaxation_energy_eV": 0.88}, "eV in a cell of twice the area": 1.03}}], "U = E(q+1) + E(q−1) − 2E(q), in eV, by q": {"0": {"HSE06": 0.49, "HISS": 0.63, "TASK": 0.94, "r²SCAN": 0.6}}, "charge_states": [{"charge": "+1", "formation_energy_eV": {"HSE06": 3.87, "HISS": 4.11, "r²SCAN": 4.27}, "in_HSE06": {"net_spin_moment_mu_B": 0, "atoms": [{"atom": "Si195", "bonds_angstrom": {"N153": 1.674, "N151": 1.683, "N158": 1.73, "O223": 1.8}, "bond_angles_degrees": [94.9, 102.8, 106.9, 107.5, 122.8, 123.0], "iao_charge": 1.54, "iao_charge_in_the_clean_stack": 1.49}, {"atom": "Si188", "bonds_angstrom": {"O221": 1.673, "N122": 1.754, "N159": 1.814}, "bond_angles_degrees": [96.1, 101.9, 109.9], "iao_charge": 1.13, "iao_charge_in_the_clean_stack": 1.58}, {"atom": "Si206", "bonds_angstrom": {"O231": 1.638, "N169": 1.749, "N125": 1.855}, "bond_angles_degrees": [104.1, 104.8, 118.2], "iao_charge": 1.25, "iao_charge_in_the_clean_stack": 1.58}], "distances_across_the_defect_angstrom": {"Si188–Si206": 2.7, "Si195–Si206": 3.89, "Si195–Si188": 4.4}, "new_bonds_angstrom": {"Si195–O223": 1.8}, "largest_move_of_a_host_atom_angstrom": {"within 5 Å": 1.18, "beyond": 0.1}, "localised_orbitals": [{"eV": 1.82, "spin": "both", "filling": 0.0, "share_on_the_near_atoms": 0.38, "largest_shares": {"Si206": 0.14, "Si188": 0.12, "N125": 0.03, "N159": 0.02}}], "included_correction_for_periodic_images_eV": 0.12, "near_atoms_angstrom": {"Si206": [1.12, -0.94, 0.67], "Si188": [0.86, 1.41, -0.63], "O231": [1.41, -1.92, -0.62], "O221": [2.2, 0.84, -1.45], "N151": [-2.2, 0.58, 1.57], "N169": [2.47, -0.09, 1.37], "Si195": [-2.76, -0.73, 0.67], "N125": [0.55, -2.1, 1.99], "N122": [1.35, 2.58, 0.59], "N158": [-2.73, -0.76, -1.06], "N141": [-2.13, 2.0, -0.82], "N153": [-1.93, -2.08, 1.19], "H170": [2.17, 0.18, 2.31], "N159": [0.19, 2.63, -1.8], "Si186": [-2.25, 2.12, 0.85], "O227": [0.56, -1.28, -3.02], "Si210": [0.73, -2.55, -2.02], "O223": [-4.55, -0.56, 0.79]}}, "change of HSE06's formation energy in a cell of twice the area, eV": 0.02, "higher_forms_without_the_electronic_search": {"r²SCAN": [{"eV_higher": 0.05, "net_spin_moment_mu_B": 0, "new_bonds_angstrom": {"N165–Si188": 1.72, "Si195–Si206": 2.5}, "broken_bonds_angstrom": {"N165–Si213": 2.99}}, {"eV_higher": 0.14, "net_spin_moment_mu_B": 0, "new_bonds_angstrom": {"N141–Si188": 1.91, "Si188–Si206": 2.36, "Si195–O223": 1.8, "Si206–O221": 1.66}, "broken_bonds_angstrom": {"N125–Si206": 3.8, "Si188–O221": 2.66}}, {"eV_higher": 0.65, "net_spin_moment_mu_B": 0}]}}, {"charge": "0", "formation_energy_eV": {"HSE06": 4.42, "HISS": 4.85, "r²SCAN": 4.49}, "in_HSE06": {"net_spin_moment_mu_B": 1, "atoms": [{"atom": "Si195", "bonds_angstrom": {"N151": 1.709, "N153": 1.715, "N158": 1.821, "Si206": 2.498}, "bond_angles_degrees": [88.0, 101.2, 108.5, 110.7, 114.8, 127.2], "iao_charge": 1.11, "iao_charge_in_the_clean_stack": 1.49}, {"atom": "Si188", "bonds_angstrom": {"O221": 1.668, "N122": 1.748, "N159": 1.751}, "bond_angles_degrees": [100.6, 107.5, 112.3], "iao_charge": 1.18, "iao_charge_in_the_clean_stack": 1.58}, {"atom": "Si206", "bonds_angstrom": {"O231": 1.651, "N169": 1.78, "N125": 1.809, "Si195": 2.498}, "bond_angles_degrees": [91.3, 108.6, 109.2, 109.3, 110.7, 126.0], "iao_charge": 1.18, "iao_charge_in_the_clean_stack": 1.58}], "distances_across_the_defect_angstrom": {"Si195–Si206": 2.5, "Si188–Si206": 3.21, "Si195–Si188": 3.46}, "new_bonds_angstrom": {"Si195–Si206": 2.5}, "largest_move_of_a_host_atom_angstrom": {"within 5 Å": 0.31, "beyond": 0.13}, "hirshfeld_spins": {"Si188": 0.51}, "hyperfine_couplings_MHz": [{"atom": "Si188", "isotope": "Si-29", "isotropic": -1052.8, "principal_values": [-1168.0, -995.3, -995.2]}, {"atom": "Si206", "isotope": "Si-29", "isotropic": -107.8, "principal_values": [-120.9, -102.0, -100.5]}, {"atom": "O221", "isotope": "O-17", "isotropic": -60.5, "principal_values": [-75.4, -53.5, -52.5]}, {"atom": "N122", "isotope": "N-14", "isotropic": 25.8, "principal_values": [23.2, 23.4, 30.7]}], "localised_orbitals": [{"eV": -0.62, "spin": "up", "filling": 1.0, "share_on_the_near_atoms": 0.8, "largest_shares": {"Si188": 0.34, "Si206": 0.09, "Si195": 0.07, "N153": 0.06}}, {"eV": 1.71, "spin": "down", "filling": 0.0, "share_on_the_near_atoms": 0.38, "largest_shares": {"Si188": 0.19, "Si206": 0.03}}], "included_correction_for_periodic_images_eV": 0.0, "near_atoms_angstrom": {"Si195": [-1.47, -0.61, 0.49], "Si206": [0.96, -1.17, 0.73], "Si188": [0.8, 1.62, -0.86], "O231": [1.45, -1.97, -0.62], "N151": [-1.91, 0.65, 1.55], "N169": [2.24, -0.05, 1.25], "N158": [-2.47, -0.72, -1.03], "O221": [2.11, 0.89, -1.59], "H170": [1.85, 0.42, 2.07], "N122": [1.28, 2.65, 0.47], "N141": [-2.08, 2.05, -0.84], "N153": [-1.83, -2.11, 1.23], "N125": [0.6, -2.33, 2.07], "Si186": [-2.2, 2.15, 0.83], "Si210": [0.71, -2.55, -2.0], "O227": [0.55, -1.28, -3.01], "N159": [0.16, 2.8, -1.98]}}, "change of HSE06's formation energy in a cell of twice the area, eV": -0.06}, {"charge": "−1", "formation_energy_eV": {"HSE06": 5.46, "HISS": 6.23, "r²SCAN": 5.31}, "in_HSE06": {"net_spin_moment_mu_B": 0, "atoms": [{"atom": "Si195", "bonds_angstrom": {"N151": 1.724, "N153": 1.77, "N158": 1.869, "Si206": 2.389}, "bond_angles_degrees": [89.4, 97.6, 104.2, 111.3, 113.9, 130.9], "iao_charge": 1.04, "iao_charge_in_the_clean_stack": 1.49}, {"atom": "Si188", "bonds_angstrom": {"O221": 1.753, "N159": 1.832, "N122": 1.839}, "bond_angles_degrees": [93.3, 101.1, 103.6], "iao_charge": 0.78, "iao_charge_in_the_clean_stack": 1.58}, {"atom": "Si206", "bonds_angstrom": {"O231": 1.662, "N169": 1.784, "N125": 1.82, "Si195": 2.389}, "bond_angles_degrees": [94.7, 108.2, 109.3, 109.8, 110.8, 123.2], "iao_charge": 1.17, "iao_charge_in_the_clean_stack": 1.58}], "distances_across_the_defect_angstrom": {"Si195–Si206": 2.39, "Si195–Si188": 3.11, "Si188–Si206": 3.13}, "new_bonds_angstrom": {"Si195–Si206": 2.39}, "largest_move_of_a_host_atom_angstrom": {"within 5 Å": 0.4, "beyond": 0.14}, "localised_orbitals": [{"eV": 0.51, "spin": "both", "filling": 1.0, "share_on_the_near_atoms": 0.89, "largest_shares": {"Si188": 0.4, "Si206": 0.09, "Si195": 0.09}}], "included_correction_for_periodic_images_eV": 0.11, "near_atoms_angstrom": {"Si195": [-1.32, -0.57, 0.45], "Si206": [0.96, -1.21, 0.74], "Si188": [0.64, 1.47, -0.83], "N151": [-1.84, 0.67, 1.53], "N169": [2.24, -0.08, 1.26], "O231": [1.49, -2.0, -0.62], "H170": [1.81, 0.48, 2.0], "N158": [-2.44, -0.69, -1.04], "O221": [2.11, 0.92, -1.62], "N122": [1.25, 2.63, 0.46], "N153": [-1.82, -2.07, 1.25], "Si186": [-2.2, 2.17, 0.81], "N141": [-2.21, 2.15, -0.87], "N125": [0.62, -2.4, 2.08], "Si210": [0.72, -2.55, -1.99], "O227": [0.56, -1.29, -3.02], "N159": [0.13, 2.82, -1.95]}}, "change of HSE06's formation energy in a cell of twice the area, eV": -0.06, "higher_forms_without_the_electronic_search": {"HSE06": [{"eV_higher": 0.16, "net_spin_moment_mu_B": 0, "new_bonds_angstrom": {"Si188–Si206": 2.34, "Si195–Si206": 2.4}, "broken_bonds_angstrom": {"N125–Si206": 2.9}}], "r²SCAN": [{"eV_higher": 0.18, "net_spin_moment_mu_B": 0, "new_bonds_angstrom": {"Si188–Si206": 2.35, "Si195–Si206": 2.4}, "broken_bonds_angstrom": {"N125–Si206": 2.87}}]}}], "charges_tried_and_not_held": {"r²SCAN": {"+3": "a hole lay in the stack's own filled states, wholly or in part", "+2": "a hole lay in the stack's own filled states, wholly or in part", "−2": "an electron lay in the stack's own empty states, wholly or in part", "−3": "an electron lay in the stack's own empty states, wholly or in part"}}, "agreement_of_the_functionals": {"formation_energies_of_one_sign": "3 of 3"}, "run_times": ["r²SCAN relaxation in our DFT code, 28 runs (243 to 244 atoms): 43 to 800 s each on 16 vCPUs (AMD EPYC, AMD EPYC 9755, Intel Xeon).", "search of the defect's forms with the learned potential PET-MAD, 2 runs (243 atoms): 256 to 405 s each on 16 vCPUs (AMD EPYC, Intel Xeon).", "r²SCAN single point with a search for lower states in our DFT code, 4 runs (243 to 244 atoms): 87 to 357 s each on 16 vCPUs (AMD EPYC, Intel Xeon).", "r²SCAN rough single points on the proposed forms in our DFT code, 8 runs (243 atoms): 62 to 126 s each on 16 vCPUs (AMD EPYC, Intel Xeon).", "relaxations with a learned potential, and not DFT, 6 runs (243 atoms): 6 to 15 s each on one shared H100.", "HSE06 relaxation in our DFT code, 6 runs (243 to 244 atoms): 208 to 670 s each on 16 vCPUs (AMD EPYC, Intel Xeon).", "HSE06 single point with a search for lower states in our DFT code, 5 runs (243 to 244 atoms): 364 to 1,291 s each on 32 vCPUs (AMD EPYC, AMD EPYC 9755, Intel Xeon).", "HISS single point with a search for lower states in our DFT code, 4 runs (243 to 244 atoms): 365 to 1,293 s each on 32 vCPUs (AMD EPYC, Intel Xeon).", "TASK single point with a search for lower states in our DFT code, 4 runs (243 to 244 atoms): 93 to 363 s each on 16 vCPUs (AMD EPYC, Intel Xeon).", "HSE06 relaxation in our DFT code (488 atoms): 35 s on one H200.", "HSE06 relaxation in our DFT code, 2 runs (487 atoms): 610 to 759 s each on 32 vCPUs (AMD EPYC, Intel Xeon).", "HSE06 relaxation in our DFT code (487 atoms): 57 s on one H100."]}